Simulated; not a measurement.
{"series": "H in the O vacancy + H on a nearby anion → the vacancy + H₂, in a cell of charge +2, at the vacancy that O194 leaves in a stack of amorphous Al₂O₃ on amorphous InGa₃Zn₂O₈, and in stacks made from the same glass, by the channel's share of In among In and Ga", "what_changes": "the channel's share of In among In and Ga, and with it the glass's own bonds and built-in field, as it rearranged when its cations were replaced. So a change between members is partly an accident of this small cell, and needn't have the sign of the mean over a film", "about": "These values are gathered from the members' own records, and the series may have further members that aren't given here. A pair of members is compared in the methods that have both. The methods disagree on it if two put it in opposite orders, each by more than any stated margin, and it's otherwise too close to tell if one is within that margin. Signs are counted likewise. A percentage is null where the mean size is within the margin. Agreement between methods doesn't show that they're right.", "quantities": [{"quantity": "the barrier from the start, in eV", "methods_and_checks": ["Plane-wave PAW DFT, with waves that fade out about a cutoff of 510 eV and end at 561, the one k-point (¼, ¼, ¼) and 0.01 eV of Gaussian smearing. A learned potential proposed each route, and r²SCAN and HSE06 each relaxed its ends and its elastic band, unless a member's note says otherwise. The other hybrids are single points on HSE06's path, and the other functionals on r²SCAN's. Each member has its own lowest route, so the partner atoms can differ, as well as what the series changes. A route has a start and an end. Each is this route's own local minimum, with the reactants or the products side by side, and their lowest form can lie well under it. Against 10 measured activation energies of H₂'s reaction with dangling bonds and of the H's loss, with zero-point terms, HSE06 was 0.35 eV off on average (16% of their size). That missed our marks, but beat predicting no change between like cases. The others' mean misses were: HISS 0.36 eV (17%), r²SCAN 0.39 eV (18%). At the Si and Ge of a channel, its barriers counted from H₂ in the gas were on average 0.33 eV too low (21%), and its energies to free an H atom 0.48 eV too high (18%). Some of the measured barriers count from H₂ dissolved in the oxide, which could move that first error by 0.1 eV (6%) either way. Those are all in Si, SiGe, SiC or SiO₂, and no other material's, passivant's or step's energy was checked."], "members": [{"member": "25%: a vacancy of O, with amorphous InGa₃Zn₂O₈", "note": "In r²SCAN another route's start, with the reactants placed otherwise, lies 0.25 eV under this one's, so the barrier from there is that much higher. The two paths differ in whether Al177–O207 changes, so some of the functionals' spread may come from that.", "HSE06": 0.84, "HISS": 0.89, "r²SCAN": 0.74}, {"member": "50%: a vacancy of O, with amorphous InGaZnO₄", "note": "The two functionals' paths differ, so only the values on HSE06's are given here. The two paths differ in whether Zn46–O231, Zn46–O92, Zn46–O136, O73–Al181 and O89–Al143 change, so some of the functionals' spread may come from that. HSE06's start and end relaxed to another structure than r²SCAN's, with an atom over 0.7 Å away, so their reaction energies and the barriers from there can't be compared.", "HSE06": 1.41, "HISS": 1.48}, {"member": "75%: a vacancy of O, with amorphous In₃GaZn₂O₈", "note": "In r²SCAN another route's start, with the reactants placed otherwise, lies 0.32 eV under this one's, so the barrier from there is that much higher. In r²SCAN another route's end, with the products placed otherwise, lies 0.33 eV under this one's, so the barrier from there is that much higher.", "HSE06": 1.19, "HISS": 1.25, "r²SCAN": 1.08}], "agreement": {"margin": 0.05, "all methods": {"on_each_member's_sign": {"agree": 3, "disagree": 0}, "on_each_pair's_order": {"agree": 3, "disagree": 0}}, "HISS against HSE06": {"on_each_member's_sign": {"agree": 3, "disagree": 0}, "on_each_pair's_order": {"agree": 3, "disagree": 0}, "mean_difference": 0.06, "mean_absolute_difference_as_percent_of_the_mean_size": 5.2, "mean_absolute_difference_in_changes_between_members_as_percent_of_their_mean_size": 3.5}, "r²SCAN against HSE06": {"on_each_member's_sign": {"agree": 2, "disagree": 0}, "on_each_pair's_order": {"agree": 1, "disagree": 0}, "mean_difference": -0.105, "mean_absolute_difference_as_percent_of_the_mean_size": 10.3, "mean_absolute_difference_in_changes_between_members_as_percent_of_their_mean_size": 2.9}}}, {"quantity": "the reverse barrier, in eV", "methods_and_checks": ["Plane-wave PAW DFT, with waves that fade out about a cutoff of 510 eV and end at 561, the one k-point (¼, ¼, ¼) and 0.01 eV of Gaussian smearing. A learned potential proposed each route, and r²SCAN and HSE06 each relaxed its ends and its elastic band, unless a member's note says otherwise. The other hybrids are single points on HSE06's path, and the other functionals on r²SCAN's. Each member has its own lowest route, so the partner atoms can differ, as well as what the series changes. A route has a start and an end. Each is this route's own local minimum, with the reactants or the products side by side, and their lowest form can lie well under it. Against 10 measured activation energies of H₂'s reaction with dangling bonds and of the H's loss, with zero-point terms, HSE06 was 0.35 eV off on average (16% of their size). That missed our marks, but beat predicting no change between like cases. The others' mean misses were: HISS 0.36 eV (17%), r²SCAN 0.39 eV (18%). At the Si and Ge of a channel, its barriers counted from H₂ in the gas were on average 0.33 eV too low (21%), and its energies to free an H atom 0.48 eV too high (18%). Some of the measured barriers count from H₂ dissolved in the oxide, which could move that first error by 0.1 eV (6%) either way. Those are all in Si, SiGe, SiC or SiO₂, and no other material's, passivant's or step's energy was checked."], "members": [{"member": "25%: a vacancy of O, with amorphous InGa₃Zn₂O₈", "note": "In r²SCAN another route's start, with the reactants placed otherwise, lies 0.25 eV under this one's, so the barrier from there is that much higher. The two paths differ in whether Al177–O207 changes, so some of the functionals' spread may come from that.", "HSE06": 0.43, "HISS": 0.48, "r²SCAN": 0.41}, {"member": "50%: a vacancy of O, with amorphous InGaZnO₄", "note": "The two functionals' paths differ, so only the values on HSE06's are given here. The two paths differ in whether Zn46–O231, Zn46–O92, Zn46–O136, O73–Al181 and O89–Al143 change, so some of the functionals' spread may come from that. HSE06's start and end relaxed to another structure than r²SCAN's, with an atom over 0.7 Å away, so their reaction energies and the barriers from there can't be compared.", "HSE06": 0.52, "HISS": 0.5}, {"member": "75%: a vacancy of O, with amorphous In₃GaZn₂O₈", "note": "In r²SCAN another route's start, with the reactants placed otherwise, lies 0.32 eV under this one's, so the barrier from there is that much higher. In r²SCAN another route's end, with the products placed otherwise, lies 0.33 eV under this one's, so the barrier from there is that much higher.", "HSE06": 0.45, "HISS": 0.48, "r²SCAN": 0.4}], "agreement": {"margin": 0.05, "all methods": {"on_each_member's_sign": {"agree": 3, "disagree": 0}, "on_each_pair's_order": {"agree": 0, "disagree": 0, "too_close_to_tell": 3}}, "HISS against HSE06": {"on_each_member's_sign": {"agree": 3, "disagree": 0}, "on_each_pair's_order": {"agree": 0, "disagree": 0, "too_close_to_tell": 3}, "mean_difference": 0.02, "mean_absolute_difference_as_percent_of_the_mean_size": 7.1, "mean_absolute_difference_in_changes_between_members_as_percent_of_their_mean_size": 77.8}, "r²SCAN against HSE06": {"on_each_member's_sign": {"agree": 2, "disagree": 0}, "on_each_pair's_order": {"agree": 0, "disagree": 0, "too_close_to_tell": 1}, "mean_difference": -0.035, "mean_absolute_difference_as_percent_of_the_mean_size": 8.0, "mean_absolute_difference_in_changes_between_members_as_percent_of_their_mean_size": null}}}, {"quantity": "the reaction energy, in eV", "methods_and_checks": ["Plane-wave PAW DFT, with waves that fade out about a cutoff of 510 eV and end at 561, the one k-point (¼, ¼, ¼) and 0.01 eV of Gaussian smearing. A learned potential proposed each route, and r²SCAN and HSE06 each relaxed its ends and its elastic band, unless a member's note says otherwise. The other hybrids are single points on HSE06's path, and the other functionals on r²SCAN's. Each member has its own lowest route, so the partner atoms can differ, as well as what the series changes. A route has a start and an end. Each is this route's own local minimum, with the reactants or the products side by side, and their lowest form can lie well under it. Against 10 measured activation energies of H₂'s reaction with dangling bonds and of the H's loss, with zero-point terms, HSE06 was 0.35 eV off on average (16% of their size). That missed our marks, but beat predicting no change between like cases. The others' mean misses were: HISS 0.36 eV (17%), r²SCAN 0.39 eV (18%). At the Si and Ge of a channel, its barriers counted from H₂ in the gas were on average 0.33 eV too low (21%), and its energies to free an H atom 0.48 eV too high (18%). Some of the measured barriers count from H₂ dissolved in the oxide, which could move that first error by 0.1 eV (6%) either way. Those are all in Si, SiGe, SiC or SiO₂, and no other material's, passivant's or step's energy was checked."], "members": [{"member": "25%: a vacancy of O, with amorphous InGa₃Zn₂O₈", "note": "In r²SCAN another route's start, with the reactants placed otherwise, lies 0.25 eV under this one's, so the barrier from there is that much higher. The two paths differ in whether Al177–O207 changes, so some of the functionals' spread may come from that.", "HSE06": 0.41, "HISS": 0.41, "r²SCAN": 0.33}, {"member": "50%: a vacancy of O, with amorphous InGaZnO₄", "note": "The two functionals' paths differ, so only the values on HSE06's are given here. The two paths differ in whether Zn46–O231, Zn46–O92, Zn46–O136, O73–Al181 and O89–Al143 change, so some of the functionals' spread may come from that. HSE06's start and end relaxed to another structure than r²SCAN's, with an atom over 0.7 Å away, so their reaction energies and the barriers from there can't be compared.", "HSE06": 0.89, "HISS": 0.98}, {"member": "75%: a vacancy of O, with amorphous In₃GaZn₂O₈", "note": "In r²SCAN another route's start, with the reactants placed otherwise, lies 0.32 eV under this one's, so the barrier from there is that much higher. In r²SCAN another route's end, with the products placed otherwise, lies 0.33 eV under this one's, so the barrier from there is that much higher.", "HSE06": 0.74, "HISS": 0.77, "r²SCAN": 0.68}], "agreement": {"margin": 0.05, "all methods": {"on_each_member's_sign": {"agree": 3, "disagree": 0}, "on_each_pair's_order": {"agree": 3, "disagree": 0}}, "HISS against HSE06": {"on_each_member's_sign": {"agree": 3, "disagree": 0}, "on_each_pair's_order": {"agree": 3, "disagree": 0}, "mean_difference": 0.04, "mean_absolute_difference_as_percent_of_the_mean_size": 5.9, "mean_absolute_difference_in_changes_between_members_as_percent_of_their_mean_size": 18.7}, "r²SCAN against HSE06": {"on_each_member's_sign": {"agree": 2, "disagree": 0}, "on_each_pair's_order": {"agree": 1, "disagree": 0}, "mean_difference": -0.07, "mean_absolute_difference_as_percent_of_the_mean_size": 12.2, "mean_absolute_difference_in_changes_between_members_as_percent_of_their_mean_size": 6.1}}}]}